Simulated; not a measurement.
{"formula": "C12H36AgBiI12N4", "space_group": "P-1", "property": "band gap under pressure", "method": {"name": "r²SCAN+rVV10, from cells of slightly less and more volume with the shape and atoms relaxed, at 0 K", "program": "dft", "known_error": "In our tests of r²SCAN on nine mostly stiff crystals without moments, the gap's dE/d ln V was on average 1.0 eV from the measured one and its dE/dP 7 meV per GPa, though a soft crystal's error per GPa can be many times that."}, "notes": ["Its molecules, chains or layers are only weakly bound to one another, so the modulus, and any slope per GPa, is rough.", "The slopes leave out spin–orbit coupling, which can change them.", "The remaining notes are on the crystal's structure and ground state.", "r²SCAN+rVV10 puts Cu's and Ag's filled d levels too high, so such a compound's gap is typically 0.6 to 1.1 eV too narrow, and can close.", "With spin–orbit coupling a gap in r²SCAN+rVV10 is usually too narrow, so it needn't be nearer the real one than the gap without."], "caution": "The crystal's structure or ground state is in some doubt; see the notes after the results.", "values": {"gap_slope_with_pressure_meV_per_GPa": -153, "gap_slope_with_log_volume_eV": 2.09, "least_direct_gap_slope_with_log_volume_eV": 2.09, "hydrostatic_bulk_modulus_GPa": 13.6}, "structure": {"cell": {"a": 8.63, "b": 9.34, "c": 12.122, "alpha": 90.06, "beta": 95.14, "gamma": 90.77}, "sites": [["Ag", "1a", 0, 0, 0], ["Bi", "1e", 0.5, 0.5, 0], ["C", "2i", 0.0341, 0.5883, 0.3389], ["C", "2i", 0.0861, 0.4767, 0.259], ["C", "2i", 0.1762, 0.6601, 0.3985], ["C", "2i", 0.3209, 0.1666, 0.6331], ["C", "2i", 0.4142, 0.9967, 0.7812], ["C", "2i", 0.4533, 0.0716, 0.676], ["N", "2i", 0.0515, 0.5968, 0.8006], ["N", "2i", 0.4536, 0.0954, 0.1763], ["H", "2i", 0.0179, 0.6829, 0.8452], ["H", "2i", 0.0368, 0.4641, 0.6019], ["H", "2i", 0.038, 0.3317, 0.7063], ["H", "2i", 0.1117, 0.5275, 0.8545], ["H", "2i", 0.1269, 0.6344, 0.746], ["H", "2i", 0.1536, 0.5242, 0.1961], ["H", "2i", 0.1549, 0.3938, 0.3026], ["H", "2i", 0.2353, 0.7311, 0.3443], ["H", "2i", 0.2137, 0.1077, 0.6086], ["H", "2i", 0.2583, 0.5846, 0.4383], ["H", "2i", 0.2998, 0.2517, 0.6912], ["H", "2i", 0.3115, 0.9273, 0.7677], ["H", "2i", 0.3473, 0.0431, 0.1744], ["H", "2i", 0.3946, 0.0732, 0.8464], ["H", "2i", 0.4481, 0.186, 0.2244], ["H", "2i", 0.4406, 0.864, 0.3057], ["H", "2i", 0.4699, 0.1314, 0.098], ["H", "2i", 0.4767, -0.0079, 0.6135], ["I", "2i", 0.0502, 0.0234, 0.2235], ["I", "2i", 0.1124, 0.7958, 0.5318], ["I", "2i", 0.2029, 0.3081, 0.9766], ["I", "2i", 0.3006, 0.7687, 0.0286], ["I", "2i", 0.3808, 0.2762, 0.4855], ["I", "2i", 0.4591, 0.5419, 0.7471]], "relaxed_in": "r²SCAN+rVV10", "starting_structure": "a measured one from the Crystallography Open Database"}, "ground_state": {"method": "r²SCAN+rVV10", "program": "dft", "energy_above_hull_meV_per_atom": 63, "band_gap_eV": 2.45, "band_gap_with_spin_orbit_eV": 1.6, "magnetic_order": "none"}, "notes_on_the_results": {"notes": ["With 2% less and more volume (steps of 0.02 in ln V), and the shape and atoms relaxed, the pressure changes by +0.29 and −0.25 GPa, which is a bulk modulus of 13.6 GPa. Each 1% of volume changes a by 0.38%, b by 0.28% and c by 0.35%, and the angles too.", "The r²SCAN+rVV10 gap changes by −41 meV when squeezed and by +43 meV when stretched, so dE/d ln V is 2.09 eV and dE/dP is −153.2 meV per GPa.", "The gap stays direct, so the least direct gap has nearly the same slope.", "The remaining notes are on the crystal's structure and ground state.", "The ground state's band edges weren't searched for again with spin–orbit coupling, so its gap with that may be too wide."]}, "run_times": {"this_property": ["r²SCAN+rVV10 relaxation in a fixed cell, 9 runs (66 atoms, 40 k-points): from 41 s (1 step) to 2.6 min (6 steps) on 16 vCPUs, summing to 17 min.", "r²SCAN+rVV10 single point with band energies, 3 runs (66 atoms, 12 k-points): from 48 s (bands at 52 k-points) to 78 s (bands at 46 k-points) on 16 vCPUs (Intel Xeon), summing to 3.0 min.", "Together these used 5.4 vCPU-hours."]}}